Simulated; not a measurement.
{"formula": "LaEuCoH6", "space_group": "F-43m", "property": "magnetic ordering temperature, exchange couplings and magnons", "method": {"name": "r²SCAN+U (U = 2.3 eV on Co and 5.4 eV on Eu) linear response, with a classical Monte Carlo", "program": "The DFT code and UppASD 6.0.2"}, "notes": ["The spins are turned slightly, with all the electrons free to relax, and the energy is mapped on E = −Σ J e·e over pairs of unit vectors, so a positive J favours parallel spins.", "The magnons are from linear spin-wave theory without anisotropy.", "The Curie–Weiss temperature is much rougher than an ordering temperature, and can have the wrong sign where couplings compete.", "A coupling's neighbours are the number of such pairs that an atom of its first site has, on average.", "The remaining notes are on the crystal's structure and ground state.", "r²SCAN can make the volume of a compound of divalent Eu 5% too small.", "r²SCAN can give a metal moments that are too large, or that the real one lacks, and can choose the wrong order.", "r²SCAN puts the magnetic metals Cr, Fe and Co too low in energy beside many of their compounds, so this crystal's energy above the hull may be too high."], "caution": "Some of these results are doubtful; see the notes after them.", "structure": {"cell": {"a": 7.292}, "sites": [["La", "4a", 0, 0, 0], ["Eu", "4b", 0.5, 0.5, 0.5], ["Co", "4c", 0.25, 0.25, 0.25], ["H", "24g", 0.0181, 0.25, 0.25]], "relaxed_in": "r²SCAN", "starting_structure": "a calculated one, made by putting other elements into a structure from the Materials Project or the Crystallography Open Database and relaxing it with the learned potential PET-OMat"}, "values": {"curie_temperature_K": 108, "mean_field_temperature_K": 170, "curie_weiss_temperature_K": 124, "model_keeps_the_order": true, "magnon_bandwidth_meV": 72, "spin_wave_stiffness_meV_Å2": 28, "exchange_stiffness_pJ_per_m": 1.0, "mean_spins_with_what_they_induce_μB": {"Eu": 7.12, "Co": 1.88}, "chief_couplings": [{"pair": "Eu–Co", "distance_Å": 3.16, "neighbours": 4, "J_meV": 11.3}, {"pair": "Eu–Co", "distance_Å": 6.05, "neighbours": 12, "J_meV": 0.5}, {"pair": "Eu–Eu", "distance_Å": 5.16, "neighbours": 12, "J_meV": 0.7}, {"pair": "Co–Co", "distance_Å": 5.16, "neighbours": 12, "J_meV": -2.5}, {"pair": "Co–Co", "distance_Å": 7.29, "neighbours": 6, "J_meV": -1.5}]}, "ground_state": {"method": "r²SCAN", "program": "dft", "energy_above_hull_meV_per_atom": 7, "magnetic_order": "ferromagnetic"}, "notes_on_the_results": {"notes": ["Europium's couplings are weak, so they can be sensitive to the PAW data, to the U, and to the orbitals on which that acts, which here are orthogonalised pseudo-atomic ones.", "In this calculation it is an insulator, with a gap of 0.13 eV. That is judged on a k-mesh, between whose points so narrow a gap may close. The moment on La (0.29 μB) counts as induced, and not as a spin. Induced moments are by Hirshfeld's partitioning.", "All of one atom's couplings add up to: Eu +62.1, Co +16.6 meV. The model fades them out between 7 and 14 Å, and each sum is of the faded ones, though the chief couplings are given whole.", "In the model this order is stable against every small turn, so no spiral, canting or other order lies lower.", "Couplings that oppose this order cancel 33% of those that favour it. The Monte Carlo's figure is sensitive to errors in that share.", "The response is on a k-mesh of 343 points, with a smearing of 0.05 eV. The DFT code warned that this smearing is too wide for a gap on that mesh, so the couplings may be far from those at 0 K.", "The remaining notes are on the crystal's structure and ground state.", "r²SCAN puts europium's filled 4f states too high, which often closes a gap, and then makes its magnetic order unreliable. In that functional the crystal's electrons nearly fill whole bands, so the real one may well be a semiconductor."]}, "run_times": {"this_property": ["r²SCAN+U single point (9 atoms, 6×6×6 k-mesh, spin-polarised, light settings): 9 s on 4 vCPUs (Intel Xeon).", "r²SCAN+U single point with exchange couplings (9 atoms, 7×7×7 k-mesh, spin-polarised): 5.9 min on 4 vCPUs (Intel Xeon).", "UppASD, classical Heisenberg Monte Carlo temperature scan with the model's ground state and spin waves (2 spins and 238 couplings per cell, supercells of some thousands of spins): 2.2 min on 2 vCPUs (AMD EPYC).", "Together these used 28 vCPU-minutes."]}}